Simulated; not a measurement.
{"formula": "Cs2CdFe(CN)6", "space_group": "Fm-3m", "property": "phonon spectrum", "method": {"name": "harmonic phonons by finite displacements in r²SCAN", "program": "Our DFT code for the forces and phonopy 4.13 for the interpolation, with our own scripts for the force constants and sums", "known_error": "In our tests of r²SCAN, 11 of 136 crystals with a measured structure had an imaginary mode, and in 7 crystals whose lowest mode was at 20i to 73i cm⁻¹, VASP's lay within 9 cm⁻¹ of it."}, "notes": ["The force constants are from frozen waves at 6 distinct wavevectors, on a superlattice that is at least 21 Å across.", "The LO–TO splitting is from Born charges and ε∞ found by perturbation theory in our DFT code with r²SCAN.", "The zone's boundary is listed only where a wave doubles the cell.", "The dispersion's lines are in the reciprocal axes of the conventional cell, and run from Γ up to the wave that doubles the primitive cell. A point with * is interpolated, which is least sure for the lowest branches, and can make a real mode imaginary. At ζ = 0 the longitudinal modes have their shift for that direction.", "A negative frequency is an imaginary one.", "The remaining notes are on the crystal's structure and ground state.", "The gap in r²SCAN is typically 20 to 30% too narrow, by our tests."], "caution": "Some of these results are doubtful; see the notes after them.", "structure": {"cell": {"a": 10.711}, "sites": [["Cs", "8c", 0.25, 0.25, 0.25], ["Cd", "4a", 0, 0, 0], ["Fe", "4b", 0.5, 0.5, 0.5], ["C", "24e", 0.325, 0, 0], ["N", "24e", 0.216, 0, 0]], "relaxed_in": "r²SCAN", "starting_structure": "a calculated one from the Materials Project"}, "values": {"has_imaginary_modes": true, "most_imaginary_frequency_cm-1": -57, "most_imaginary_at": "Γ", "highest_frequency_cm-1": 2195, "optical_frequencies_at_gamma_cm-1": [-57, -57, -57, 25, 25, 25, 26, 26, 26, 104, 104, 104, 134, 134, 134, 177, 177, 177, 196, 196, 196, 348, 348, 348, 464, 464, 474, 474, 474, 495, 495, 495, 504, 532, 532, 532, 625, 625, 625, 2121, 2121, 2121, 2132, 2132, 2195], "frequencies_at_zone_boundary_cm-1": {"X": [-56, 19, 19, 19, 27, 27, 39, 39, 46, 61, 69, 69, 106, 111, 111, 133, 133, 138, 138, 148, 171, 180, 180, 184, 348, 357, 357, 462, 464, 477, 477, 480, 496, 496, 496, 504, 530, 530, 532, 625, 625, 628, 2122, 2122, 2125, 2131, 2152, 2194], "L": [23, 23, 23, 23, 29, 32, 45, 45, 46, 67, 84, 84, 112, 112, 114, 123, 123, 134, 134, 152, 170, 170, 179, 201, 351, 352, 352, 466, 466, 481, 482, 482, 492, 494, 496, 496, 531, 531, 532, 624, 624, 631, 2115, 2115, 2137, 2137, 2144, 2194]}, "dispersion_cm-1": {"(ζ, 0, 0)": {"ζ = 0": [-57, -57, -57, 0, 0, 0, 25, 25, 26, 26, 26, 49, 104, 104, 104, 134, 134, 175, 177, 177, 177, 196, 196, 197, 348, 348, 348, 464, 464, 474, 474, 477, 495, 495, 495, 504, 532, 532, 532, 625, 625, 631, 2121, 2121, 2132, 2132, 2142, 2195], "ζ = 1/3*": [-57, -38, -38, 11, 11, 24, 24, 25, 29, 29, 35, 81, 103, 103, 105, 133, 133, 164, 171, 171, 179, 180, 192, 192, 348, 350, 350, 464, 465, 475, 475, 481, 495, 495, 495, 501, 531, 531, 532, 625, 625, 630, 2121, 2121, 2129, 2132, 2146, 2195], "ζ = 1/2": [-57, 15, 15, 22, 22, 23, 26, 26, 32, 32, 40, 101, 101, 106, 106, 133, 133, 143, 164, 164, 172, 180, 188, 188, 348, 352, 352, 464, 465, 476, 476, 483, 495, 495, 495, 500, 531, 531, 532, 625, 625, 629, 2121, 2121, 2127, 2132, 2148, 2194], "ζ = 1": [-56, 19, 19, 19, 27, 27, 39, 39, 46, 61, 69, 69, 106, 111, 111, 133, 133, 138, 138, 148, 171, 180, 180, 184, 348, 357, 357, 462, 464, 477, 477, 480, 496, 496, 496, 504, 530, 530, 532, 625, 625, 628, 2122, 2122, 2125, 2131, 2152, 2194]}, "(ζ, ζ, 0)": {"ζ = 0": [-57, -57, -57, 0, 0, 0, 25, 25, 26, 26, 26, 49, 104, 104, 104, 134, 134, 175, 177, 177, 177, 196, 196, 197, 348, 348, 348, 464, 464, 474, 474, 477, 495, 495, 495, 504, 532, 532, 532, 625, 625, 631, 2121, 2121, 2132, 2132, 2142, 2195], "ζ = 1/2": [13, 18, 23, 24, 24, 31, 32, 34, 38, 44, 77, 99, 102, 107, 115, 119, 130, 144, 150, 164, 164, 167, 184, 187, 351, 352, 353, 464, 465, 478, 482, 482, 495, 495, 496, 496, 531, 531, 531, 624, 626, 629, 2115, 2122, 2128, 2137, 2147, 2194], "ζ = 1": [-56, 19, 19, 19, 27, 27, 39, 39, 46, 61, 69, 69, 106, 111, 111, 133, 133, 138, 138, 148, 171, 180, 180, 184, 348, 357, 357, 462, 464, 477, 477, 480, 496, 496, 496, 504, 530, 530, 532, 625, 625, 628, 2122, 2122, 2125, 2131, 2152, 2194]}, "(ζ, ζ, ζ)": {"ζ = 0": [-57, -57, -57, 0, 0, 0, 25, 25, 26, 26, 26, 49, 104, 104, 104, 134, 134, 175, 177, 177, 177, 196, 196, 197, 348, 348, 348, 464, 464, 474, 474, 477, 495, 495, 495, 504, 532, 532, 532, 625, 625, 631, 2121, 2121, 2132, 2132, 2142, 2195], "ζ = 1/4*": [-39, -34, -34, 19, 19, 26, 26, 27, 34, 53, 53, 77, 93, 106, 106, 130, 130, 167, 167, 169, 175, 178, 178, 199, 349, 350, 350, 465, 465, 478, 478, 478, 495, 495, 495, 499, 531, 531, 532, 624, 624, 631, 2119, 2119, 2134, 2134, 2143, 2195], "ζ = 1/2": [23, 23, 23, 23, 29, 32, 45, 45, 46, 67, 84, 84, 112, 112, 114, 123, 123, 134, 134, 152, 170, 170, 179, 201, 351, 352, 352, 466, 466, 481, 482, 482, 492, 494, 496, 496, 531, 531, 532, 624, 624, 631, 2115, 2115, 2137, 2137, 2144, 2194]}}, "density_of_states": {"bin_width_cm-1": 200, "percent_of_modes": [48, 6, 25, 6, 0, 0, 0, 0, 0, 0, 12], "percent_imaginary": 2.1}, "mean_frequency_cm-1": null, "zero_point_energy_meV_per_atom": null, "vibrational_entropy_J_per_K_mol_atoms": null, "isochoric_heat_capacity_J_per_K_mol_atoms": null}, "ground_state": {"method": "r²SCAN", "program": "our DFT code", "energy_above_hull_meV_per_atom": 12, "magnetic_order": "none"}, "notes_on_the_results": {"notes": ["There are imaginary modes at 3 of the 6 wavevectors that were calculated. The lowest calculated mode is 57i cm⁻¹ at Γ. It has 78% of its kinetic energy on N and 22% on C. N moves furthest. So the crystal would distort at 0 K, unless zero-point motion prevents it. Heat can make such a structure stable, which harmonic phonons can't show.", "The optical frequencies at Γ are without the shift of the longitudinal modes, which takes none above the highest.", "The sums over the modes don't count as values, since they need every mode to be real. With every imaginary mode, which is 2.1% of all, taken as a real one of the same size, the sums over the zone give a mean frequency of 499 cm⁻¹, a zero-point energy of 92.8 meV per atom, and at 298 K an entropy of 29.4 and a heat capacity of 18.2 J/(K·mol of atoms). The lowest gap in the spectrum runs from 201 to 348 cm⁻¹."]}, "run_times": {"this_property": ["Our DFT code, r²SCAN single point (16 atoms, 4×4×4 k-mesh): 11 s on 4 vCPUs (AMD EPYC).", "Our DFT code, r²SCAN single point, 36 runs: from 10 s (16 atoms, 4×4×4 k-mesh) to 34 s (64 atoms, 16 k-points) on 16 vCPUs (AMD EPYC), summing to 14 min.", "Our DFT code, r²SCAN DFPT permittivity and Born charges with their ground state (16 atoms, 3×3×3 k-mesh, further k-points of its own for the field's response): 43 s on 4 vCPUs (Intel Xeon Platinum 8259CL).", "phonopy, phonon spectrum and thermal properties from given force constants (16 atoms): 4 s on 4 vCPUs (AMD EPYC).", "phonopy, phonon density of states from given force constants (16 atoms): 3 s on 4 vCPUs (AMD EPYC).", "phonopy, phonon dispersion from given force constants (16 atoms): 2 s on 4 vCPUs (AMD EPYC).", "Together these used 3.7 vCPU-hours."]}}